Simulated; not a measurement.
{"material": "In₀.₃₁₂₅Al₀.₄₃₇₅Ga₀.₂₅N/GaN on GaN(10−10)", "family": "junctions of wurtzite nitrides and oxides", "design": {"substrate": "GaN", "face": "10-10", "first": "In0.3125Al0.4375Ga0.25N", "second": "GaN"}, "junction": "In₀.₃₁₂₅Al₀.₄₃₇₅Ga₀.₂₅N/GaN on GaN(10−10)", "substrate": "GaN", "face": "10-10", "method": "VASP 6.6.1, with our DFT code for larger cells. Each layer is strained to the substrate's lattice and relaxed in r²SCAN+rVV10. Its band edges are HSE06's, plus the shift that spin–orbit coupling gives the valence edge in r²SCAN. A superlattice of the two, relaxed in r²SCAN, lines them up. An alloy's conduction edge is the centre of its lowest unfolded valley. For the first layer, our DFT code then relaxed the small cell and several random ones of 256 atoms in r²SCAN+rVV10, under the same strain, and calculated their levels in HSE06. The random cells' mean edges take the place of the small cell's. They are lined up with that cell by the mean potential at their atoms. The two programs' energies are matched at the small cell's highest filled and lowest empty levels, and our DFT code's unfolded weights are scaled to match VASP's in the small cell. The superlattice, the spin–orbit shift and the structures that are shown are the small cell's.", "check_against_measurements": {"summary": "Against ten measured wurtzite junctions, all with GaN or ZnO as one side, changes in the barrier for holes were worse than predicting none. That comes from ScAlN on GaN, which missed a second-hand value (Jin et al., 2020, as quoted by Lonergan et al., 2026) by 0.79 eV. Our DFT code gives the same barrier within 0.01, and the cause is unchecked. Scandium was left out of these rules after that was seen. The other nine missed by 0.07 on average, where their measured barriers average only 0.11 and none is over 0.25, so they miss the bar too. Of four barriers for electrons, two came out at about half the measured value, and one at over twice it. Larger barriers are unchecked, and the gaps weren't scored.", "properties": {"barrier for electrons": {"bar": "missed, with only four measured junctions against the six needed, which were 0.18 eV off on barriers that average 0.33", "least_change_taken_as_resolved": "0.35 eV"}, "barrier for holes": {"bar": "missed, with an error in a change of 0.25 eV, or 0.09 without one junction with scandium, where predicting no change has 0.17 and the bar is half of that", "least_change_taken_as_resolved": "0.35 eV"}}, "failed": {"barrier for holes, counting one junction with scandium, which was then left out of the family": "an error in a change of 0.25 eV, against a bar of 0.09 and 0.17 for predicting no change"}}, "limits": "The atoms are at rest and the interfaces abrupt. Each layer is taken as coherent and uniform, whether or not it could be grown so. This method's gaps are mostly too small, by up to about 0.3 eV in cubic III–V compounds, 0.5 in cubic II–VI ones and 0.9 in ZnO, so it can close a narrow gap that is really open. In the first layer, the small cell lines indium up in a chain, which tends to lift and split its top valence levels. That is why the edges are from larger cells. The splitting and the structures that are shown, the superlattice's too, have the chain, and aren't the random alloy's. The random cells' standard errors are only from the scatter between them, and their edges aren't known to have converged with their size. In the first layer, the highest level of some random cells is a tail state with little of Γ's weight, and their band itself lies lower. The check against measurements was made without the larger cells, so it doesn't test that step.", "definition": "A barrier is the step in energy that a carrier meets in passing from the first layer into the second, as the mean of the superlattice's two interfaces. For electrons it is the second layer's conduction edge less the first's, and for holes the first layer's valence edge less the second's.", "barriers_eV": {"HSE06": {"electrons": 0.405, "holes": -0.063}, "HSE06 with spin–orbit coupling": {"electrons": 0.405, "holes": -0.066}}, "alignment_as_calculated": "of type II, with electrons in the first layer and holes in the second, whose edges lie 2.82 eV apart, though its smaller barrier is near enough to zero for the method's error to change the type", "first_layer": {"material": "In0.3125Al0.4375Ga0.25N", "cell": "one special quasirandom structure of 32 atoms, and 12 random cells of 256 for its edges", "unstrained_a_by_Vegards_law_A": 3.26, "mean_strain_in_plane_percent": -1.9, "strain_along_growth_axis_percent": 1.45, "mean_tensile_stress_in_plane_GPa": -7.2, "mean_bond_lengths_A": {"Al–N": 1.904, "Ga–N": 1.953, "In–N": 2.101}, "band_gap_eV": {"HSE06": 2.882, "HSE06 with spin–orbit coupling": 2.884}, "standard_errors_of_the_random_cells_mean_eV": {"valence_edge": 0.013, "conduction_edge": 0.005, "gap": 0.017}, "small_cells_HSE06_valleys_above_its_own_conduction_edge_eV": {"Γ": [0.0], "U": [2.15, 2.38, 2.19], "M": [2.81, 3.32, 2.9], "K": [3.03]}, "small_cells_r2SCAN_splitting_of_top_two_valence_bands_by_strain_and_its_low_symmetry_eV": 0.215, "small_cells_own_highest_level_above_the_valence_edge_eV": 0.076, "structure_before_relaxing": {"cell_A": [[10.362, 0.0, 0.0], [0.0, 6.364, 0.0], [0.0, -3.182, 5.712]], "symbols": ["In", "N", "Al", "N", "Al", "N", "In", "N", "Ga", "N", "Al", "N", "Al", "N", "Ga", "N", "Ga", "N", "Al", "N", "Ga", "N", "Al", "N", "In", "N", "In", "N", "In", "N", "Al", "N"], "positions_A": [[1.295, 0.0, 1.904], [3.238, 0.0, 1.904], [3.886, 1.591, 0.952], [0.648, 1.591, 0.952], [1.295, -1.591, 4.76], [3.238, -1.591, 4.76], [3.886, 0.0, 3.808], [0.648, 0.0, 3.808], [1.295, 3.182, 1.904], [3.238, 3.182, 1.904], [3.886, 4.773, 0.952], [0.648, 4.773, 0.952], [1.295, 1.591, 4.76], [3.238, 1.591, 4.76], [3.886, 3.182, 3.808], [0.648, 3.182, 3.808], [6.476, 0.0, 1.904], [8.419, 0.0, 1.904], [9.067, 1.591, 0.952], [5.829, 1.591, 0.952], [6.476, -1.591, 4.76], [8.419, -1.591, 4.76], [9.067, 0.0, 3.808], [5.829, 0.0, 3.808], [6.476, 3.182, 1.904], [8.419, 3.182, 1.904], [9.067, 4.773, 0.952], [5.829, 4.773, 0.952], [6.476, 1.591, 4.76], [8.419, 1.591, 4.76], [9.067, 3.182, 3.808], [5.829, 3.182, 3.808]]}, "structure_after_relaxing": {"cell_A": [[10.362, 0.0, 0.0], [0.0, 6.364, 0.0], [0.0, -3.182, 5.728]], "symbols": ["In", "N", "Al", "N", "Al", "N", "In", "N", "Ga", "N", "Al", "N", "Al", "N", "Ga", "N", "Ga", "N", "Al", "N", "Ga", "N", "Al", "N", "In", "N", "In", "N", "In", "N", "Al", "N"], "positions_A": [[1.27, 0.039, 1.936], [3.364, 0.015, 1.784], [3.864, 1.571, 0.911], [0.555, 1.69, 0.843], [1.213, -1.592, 4.805], [3.086, -1.67, 4.912], [3.871, -0.041, 3.822], [0.611, -0.007, 3.954], [1.324, 3.153, 1.898], [3.298, 3.158, 1.882], [3.816, 4.785, 0.934], [0.823, 4.675, 0.848], [1.278, 1.587, 4.775], [3.165, 1.657, 4.868], [3.755, 3.201, 3.854], [0.692, 3.184, 3.831], [6.464, 0.019, 1.88], [8.45, 0.124, 1.99], [9.056, 1.602, 0.957], [5.758, 1.513, 0.835], [6.527, -1.607, 4.777], [8.51, -1.612, 4.791], [9.067, -0.004, 3.819], [5.976, -0.099, 3.733], [6.415, 3.166, 1.954], [8.54, 3.053, 2.03], [9.094, 4.76, 0.941], [5.702, 4.867, 0.987], [6.479, 1.626, 4.785], [8.586, 1.608, 4.627], [9.151, 3.182, 3.808], [5.67, 3.311, 3.884]]}}, "second_layer": {"material": "GaN", "cell": "four atoms", "unstrained_a_by_Vegards_law_A": 3.182, "mean_strain_in_plane_percent": 0.0, "strain_along_growth_axis_percent": -0.0, "mean_tensile_stress_in_plane_GPa": 0.0, "mean_bond_lengths_A": {"Ga–N": 1.947}, "band_gap_eV": {"HSE06": 3.224, "HSE06 with spin–orbit coupling": 3.222}, "HSE06_valleys_above_conduction_edge_eV": {"Γ": [-0.0], "U": [2.18, 2.18, 2.18], "K": [3.11], "M": [3.15, 3.15, 3.15]}, "r2SCAN_splitting_of_top_two_valence_bands_eV": 0.004, "structure_before_relaxing": {"cell_A": [[5.181, 0.0, 0.0], [0.0, 3.182, 0.0], [0.0, -1.591, 2.756]], "symbols": ["Ga", "N", "Ga", "N"], "positions_A": [[1.295, 0.0, 1.837], [3.238, 0.0, 1.837], [3.886, 1.591, 0.919], [0.648, 1.591, 0.919]]}, "structure_after_relaxing": {"cell_A": [[5.181, 0.0, 0.0], [0.0, 3.182, 0.0], [0.0, -1.591, 2.756]], "symbols": ["Ga", "N", "Ga", "N"], "positions_A": [[1.291, 0.0, 1.837], [3.243, 0.0, 1.837], [3.881, 1.591, 0.919], [0.652, 1.591, 0.919]]}}, "superlattice_before_relaxing": {"cell_A": [[10.362, 0.0, 0.0], [0.0, 6.364, 0.0], [0.0, 0.0, 22.479]], "symbols": ["In", "N", "Al", "N", "Al", "N", "In", "N", "Ga", "N", "Al", "N", "Al", "N", "Ga", "N", "Ga", "N", "Al", "N", "Ga", "N", "Al", "N", "In", "N", "In", "N", "In", "N", "Al", "N", "In", "N", "Al", "N", "Al", "N", "In", "N", "Ga", "N", "Al", "N", "Al", "N", "Ga", "N", "Ga", "N", "Al", "N", "Ga", "N", "Al", "N", "In", "N", "In", "N", "In", "N", "Al", "N", "Ga", "N", "Ga", "N", "Ga", "N", "Ga", "N", "Ga", "N", "Ga", "N", "Ga", "N", "Ga", "N", "Ga", "N", "Ga", "N", "Ga", "N", "Ga", "N", "Ga", "N", "Ga", "N", "Ga", "N", "Ga", "N", "Ga", "N", "Ga", "N", "Ga", "N", "Ga", "N", "Ga", "N", "Ga", "N", "Ga", "N", "Ga", "N", "Ga", "N", "Ga", "N", "Ga", "N", "Ga", "N", "Ga", "N", "Ga", "N", "Ga", "N", "Ga", "N"], "positions_A": [[1.27, 0.039, 1.936], [3.364, 0.015, 1.784], [3.864, 1.571, 0.911], [0.555, 1.69, 0.843], [1.213, 4.772, 4.805], [3.086, 4.694, 4.912], [3.871, 6.323, 3.822], [0.611, 6.357, 3.954], [1.324, 3.153, 1.898], [3.298, 3.158, 1.882], [3.816, 4.785, 0.934], [0.823, 4.675, 0.848], [1.278, 1.587, 4.775], [3.165, 1.657, 4.868], [3.755, 3.201, 3.854], [0.692, 3.184, 3.831], [6.464, 0.019, 1.88], [8.45, 0.124, 1.99], [9.056, 1.602, 0.957], [5.758, 1.513, 0.835], [6.527, 4.757, 4.777], [8.51, 4.752, 4.791], [9.067, 6.36, 3.819], [5.976, 6.265, 3.733], [6.415, 3.166, 1.954], [8.54, 3.053, 2.03], [9.094, 4.76, 0.941], [5.702, 4.867, 0.987], [6.479, 1.626, 4.785], [8.586, 1.608, 4.627], [9.151, 3.182, 3.808], [5.67, 3.311, 3.884], [1.27, 3.221, 7.664], [3.364, 3.197, 7.512], [3.864, 4.753, 6.639], [0.555, 4.872, 6.571], [1.213, 1.59, 10.534], [3.086, 1.512, 10.641], [3.871, 3.141, 9.55], [0.611, 3.175, 9.682], [1.324, 6.335, 7.626], [3.298, 6.34, 7.611], [3.816, 1.603, 6.662], [0.823, 1.493, 6.577], [1.278, 4.769, 10.503], [3.165, 4.839, 10.597], [3.755, 0.019, 9.582], [0.692, 0.002, 9.56], [6.464, 3.201, 7.609], [8.45, 3.306, 7.719], [9.056, 4.784, 6.685], [5.758, 4.695, 6.564], [6.527, 1.575, 10.506], [8.51, 1.57, 10.519], [9.067, 3.178, 9.548], [5.976, 3.083, 9.461], [6.415, 6.348, 7.682], [8.54, 6.235, 7.759], [9.094, 1.578, 6.67], [5.702, 1.685, 6.716], [6.479, 4.808, 10.513], [8.586, 4.79, 10.355], [9.151, 6.364, 9.537], [5.67, 0.129, 9.612], [1.291, 0.0, 13.294], [3.243, -0.0, 13.294], [3.881, 1.591, 12.375], [0.652, 1.591, 12.375], [1.291, 4.773, 16.05], [3.243, 4.773, 16.05], [3.881, 6.364, 15.131], [0.652, 0.0, 15.131], [1.291, 3.182, 18.805], [3.243, 3.182, 18.805], [3.881, 4.773, 17.887], [0.652, 4.773, 17.887], [1.291, 1.591, 21.561], [3.243, 1.591, 21.561], [3.881, 3.182, 20.642], [0.652, 3.182, 20.642], [1.291, 3.182, 13.294], [3.243, 3.182, 13.294], [3.881, 4.773, 12.375], [0.652, 4.773, 12.375], [1.291, 1.591, 16.05], [3.243, 1.591, 16.05], [3.881, 3.182, 15.131], [0.652, 3.182, 15.131], [1.291, 0.0, 18.805], [3.243, -0.0, 18.805], [3.881, 1.591, 17.887], [0.652, 1.591, 17.887], [1.291, 4.773, 21.561], [3.243, 4.773, 21.561], [3.881, 6.364, 20.642], [0.652, -0.0, 20.642], [6.472, 0.0, 13.294], [8.424, -0.0, 13.294], [9.062, 1.591, 12.375], [5.833, 1.591, 12.375], [6.472, 4.773, 16.05], [8.424, 4.773, 16.05], [9.062, 6.364, 15.131], [5.833, 0.0, 15.131], [6.472, 3.182, 18.805], [8.424, 3.182, 18.805], [9.062, 4.773, 17.887], [5.833, 4.773, 17.887], [6.472, 1.591, 21.561], [8.424, 1.591, 21.561], [9.062, 3.182, 20.642], [5.833, 3.182, 20.642], [6.472, 3.182, 13.294], [8.424, 3.182, 13.294], [9.062, 4.773, 12.375], [5.833, 4.773, 12.375], [6.472, 1.591, 16.05], [8.424, 1.591, 16.05], [9.062, 3.182, 15.131], [5.833, 3.182, 15.131], [6.472, 0.0, 18.805], [8.424, -0.0, 18.805], [9.062, 1.591, 17.887], [5.833, 1.591, 17.887], [6.472, 4.773, 21.561], [8.424, 4.773, 21.561], [9.062, 6.364, 20.642], [5.833, -0.0, 20.642]]}, "superlattice_after_relaxing": {"cell_A": [[10.362, 0.0, 0.0], [0.0, 6.364, 0.0], [0.0, 0.0, 22.479]], "symbols": ["In", "N", "Al", "N", "Al", "N", "In", "N", "Ga", "N", "Al", "N", "Al", "N", "Ga", "N", "Ga", "N", "Al", "N", "Ga", "N", "Al", "N", "In", "N", "In", "N", "In", "N", "Al", "N", "In", "N", "Al", "N", "Al", "N", "In", "N", "Ga", "N", "Al", "N", "Al", "N", "Ga", "N", "Ga", "N", "Al", "N", "Ga", "N", "Al", "N", "In", "N", "In", "N", "In", "N", "Al", "N", "Ga", "N", "Ga", "N", "Ga", "N", "Ga", "N", "Ga", "N", "Ga", "N", "Ga", "N", "Ga", "N", "Ga", "N", "Ga", "N", "Ga", "N", "Ga", "N", "Ga", "N", "Ga", "N", "Ga", "N", "Ga", "N", "Ga", "N", "Ga", "N", "Ga", "N", "Ga", "N", "Ga", "N", "Ga", "N", "Ga", "N", "Ga", "N", "Ga", "N", "Ga", "N", "Ga", "N", "Ga", "N", "Ga", "N", "Ga", "N", "Ga", "N", "Ga", "N"], "positions_A": [[1.283, 0.022, 1.952], [3.38, -0.0, 1.747], [3.895, 1.589, 0.933], [0.572, 1.703, 0.911], [1.226, 4.769, 4.822], [3.1, 4.697, 4.905], [3.877, 6.323, 3.803], [0.627, 6.355, 3.974], [1.339, 3.162, 1.944], [3.324, 3.171, 1.895], [3.89, 4.77, 0.921], [0.793, 4.659, 0.894], [1.286, 1.586, 4.793], [3.177, 1.652, 4.865], [3.774, 3.201, 3.859], [0.701, 3.183, 3.862], [6.494, -0.002, 1.855], [8.472, 0.117, 2.028], [9.066, 1.609, 1.026], [5.765, 1.497, 0.876], [6.534, 4.751, 4.777], [8.516, 4.751, 4.811], [9.082, 6.355, 3.845], [5.98, 6.243, 3.709], [6.434, 3.187, 1.921], [8.548, 3.064, 2.077], [9.061, 4.758, 0.94], [5.786, 4.868, 0.839], [6.485, 1.611, 4.767], [8.594, 1.602, 4.658], [9.158, 3.182, 3.841], [5.69, 3.307, 3.863], [1.276, 3.217, 7.685], [3.367, 3.196, 7.501], [3.87, 4.751, 6.629], [0.563, 4.863, 6.584], [1.216, 1.566, 10.51], [3.083, 1.507, 10.564], [3.87, 3.17, 9.544], [0.603, 3.173, 9.709], [1.329, 6.331, 7.624], [3.309, 6.336, 7.596], [3.828, 1.602, 6.658], [0.822, 1.494, 6.592], [1.214, 4.792, 10.517], [3.103, 4.856, 10.562], [3.756, 0.009, 9.555], [0.676, 0.001, 9.535], [6.467, 3.203, 7.612], [8.451, 3.317, 7.733], [9.061, 4.779, 6.689], [5.762, 4.694, 6.564], [6.517, 1.592, 10.504], [8.487, 1.566, 10.405], [9.066, 3.194, 9.556], [5.972, 3.11, 9.47], [6.405, 6.34, 7.708], [8.527, 6.211, 7.768], [9.089, 1.571, 6.703], [5.716, 1.677, 6.715], [6.526, 4.796, 10.575], [8.639, 4.789, 10.468], [9.143, 6.344, 9.534], [5.675, 0.103, 9.662], [1.282, 0.012, 13.276], [3.226, 0.019, 13.321], [3.855, 1.576, 12.348], [0.635, 1.577, 12.309], [1.281, 4.774, 16.033], [3.235, 4.772, 16.055], [3.874, 6.369, 15.145], [0.639, 0.001, 15.111], [1.288, 3.18, 18.791], [3.239, 3.181, 18.818], [3.876, 4.775, 17.898], [0.648, 4.776, 17.876], [1.285, 1.615, 21.587], [3.244, 1.605, 21.632], [3.882, 3.169, 20.655], [0.652, 3.18, 20.62], [1.277, 3.17, 13.251], [3.224, 3.169, 13.282], [3.811, 4.793, 12.386], [0.68, 4.786, 12.332], [1.283, 1.591, 16.033], [3.232, 1.595, 16.058], [3.868, 3.18, 15.126], [0.645, 3.181, 15.098], [1.284, 0.003, 18.81], [3.235, 0.003, 18.826], [3.874, 1.591, 17.895], [0.651, 1.588, 17.872], [1.343, 4.751, 21.542], [3.29, 4.762, 21.601], [3.876, 6.378, 20.671], [0.661, 0.002, 20.667], [6.447, 0.024, 13.318], [8.406, 0.002, 13.251], [9.051, 1.587, 12.307], [5.829, 1.611, 12.342], [6.465, 4.774, 16.049], [8.419, 4.773, 16.032], [9.051, 6.366, 15.102], [5.826, 0.015, 15.151], [6.47, 3.178, 18.801], [8.423, 3.167, 18.79], [9.058, 4.774, 17.884], [5.832, 4.773, 17.886], [6.478, 1.577, 21.562], [8.443, 1.597, 21.679], [9.059, 3.159, 20.633], [5.831, 3.162, 20.634], [6.452, 3.175, 13.326], [8.413, 3.182, 13.245], [9.104, 4.777, 12.357], [5.75, 4.775, 12.522], [6.467, 1.596, 16.063], [8.419, 1.594, 16.021], [9.056, 3.182, 15.098], [5.821, 3.174, 15.152], [6.472, 0.007, 18.789], [8.429, 0.018, 18.795], [9.064, 1.592, 17.857], [5.825, 1.595, 17.885], [6.429, 4.789, 21.503], [8.365, 4.774, 21.432], [9.064, 6.392, 20.643], [5.824, 0.024, 20.603]]}, "run_times": ["r²SCAN+rVV10 relaxation of the 32-atom cell in our DFT code (32 atoms): 21 s on 16 vCPUs (Intel Xeon).", "HSE06 levels of the 32-atom cell in our DFT code (32 atoms): 28 s on 16 vCPUs (Intel Xeon).", "r²SCAN+rVV10 relaxation of a random cell of 256 atoms in our DFT code, 12 runs (256 atoms): 136 to 547 s each on 32 vCPUs (AMD EPYC, Intel Xeon).", "HSE06 levels of a random cell of 256 atoms in our DFT code, 6 runs (256 atoms): 130 to 240 s each on 32 vCPUs (AMD EPYC, Intel Xeon).", "HSE06 levels of a random cell of 256 atoms in our DFT code, 6 runs (256 atoms): 14 to 15 s each on one H100."]}